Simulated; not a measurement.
{"formula": "Cs4Hg3F10", "space_group": "I4/mmm", "property": "relaxed structure and formation energy", "method": {"name": "r²SCAN", "program": "dft", "known_error": "On oxides and halides in our tests, it missed measured formation enthalpies by 0.07 eV per atom and volumes by 1% on average. Its competing phases and elements may have used any of our builds. Put on one zero, their energies agreed within 0.13 meV per atom in nine of ten, but about one magnetic run in fifty ended in another state."}, "notes": ["A learned potential took the relaxation's first steps, and DFT finished it. No distortion of lower symmetry was looked for, except any that an order of spins or orbitals brings, so the crystal may be unstable against one.", "The values with spin–orbit coupling rest on a further run, with no atom moved. All the others leave it out.", "The hull is built from a list of measured and predicted phases of these elements, in the same method. Most of those were relaxed by a learned potential and then loosely by DFT, which in a few left the potential's cell as it was.", "A label such as Cs1 counts that element's sites, in the structure's order.", "The formation energy is relative to bcc Cs, solid Hg and F₂ molecules.", "Our list of phases has no other structure of this formula, so none was compared.", "The gap of a halide in r²SCAN is typically 25 to 35% too narrow, by our tests.", "With spin–orbit coupling a gap in r²SCAN is usually too narrow, so it needn't be nearer the real one than the gap without."], "values": {"formation_energy_eV_per_atom": -2.289, "energy_above_hull_meV_per_atom": 0, "cohesive_energy_eV_per_atom": 3.05, "band_gap_eV": 1.6, "gap_is_direct": false, "least_direct_gap_eV": 3.24, "density_g_per_cm3": 6.31, "volume_Å3_per_atom": 20.49, "magnetic_order": "none", "formation_energy_with_spin_orbit_eV_per_atom": -2.279, "band_gap_with_spin_orbit_eV": 1.49, "least_direct_gap_with_spin_orbit_eV": 3.11, "dimensions_of_bonding": 3, "is_polar": false, "nearest_neighbours_Å": {"Hg–F": 2.25, "Cs–F": 2.94}, "neighbours": {"Cs1": "9 F (1 at 2.94, 4 at 3.12 and 4 at 3.27 Å)", "Cs2": "12 F (4 at 3.22, 4 at 3.23 and 4 at 3.26 Å) [CsF₁₂ cuboctahedron]", "Hg1 and Hg2": "6 F at 2.25 to 2.31 Å [HgF₆ octahedron]", "F1, F2 and F4": "2 Hg at 2.29 to 2.31 Å (177 to 180° apart) and 4 Cs at 3.12 to 3.26 Å", "F3": "1 Hg at 2.25 Å and 5 Cs (1 at 2.94 and 4 at 3.27 Å)"}, "shortest_distances_of_other_pairs_Å": {"Cs–Hg": 3.85}, "lowest_mixture_of_other_formulas": [{"formula": "Cs3Hg2F7", "space_group": "I4/mmm", "share_of_atoms": 0.706, "formation_energy_eV_per_atom": -2.324, "structure_is_from": "OQMD"}, {"formula": "CsHgF3", "space_group": "Pm-3m", "share_of_atoms": 0.294, "formation_energy_eV_per_atom": -2.203, "structure_is_from": "the Materials Project"}], "energy_above_that_mixture_meV_per_atom": 0}, "structure": {"cell": {"a": 4.609, "c": 32.781}, "sites": [["Cs", "4e", 0, 0, 0.298], ["Cs", "4e", 0, 0, 0.4312], ["Hg", "2a", 0, 0, 0], ["Hg", "4e", 0, 0, 0.1395], ["F", "4c", 0, 0.5, 0], ["F", "4e", 0, 0, 0.0697], ["F", "4e", 0, 0, 0.2083], ["F", "8g", 0, 0.5, 0.138]], "relaxed_in": "r²SCAN", "before_relaxation": {"source": "a guess, made by putting other elements into another crystal's structure, and relaxing or resizing it with learned potentials", "space_group": "I4/mmm", "cell": {"a": 4.61, "c": 32.732}, "sites": [["Cs", "4e", 0, 0, 0.2982], ["Cs", "4e", 0, 0, 0.4316], ["Hg", "2a", 0, 0, 0], ["Hg", "4e", 0, 0, 0.1398], ["F", "4c", 0, 0.5, 0], ["F", "4e", 0, 0, 0.0697], ["F", "4e", 0, 0, 0.2087], ["F", "8g", 0, 0.5, 0.138]]}}, "notes_on_the_results": {"notes": ["Through its 6 F, Hg1 shares corners with 6 Hg (Hg–F–Hg 180°). Through its 6 F, Hg2 shares corners with 5 Hg (Hg–F–Hg 177 to 180°). That count leaves out Cs.", "The relaxed crystal is itself among the listed phases, one built by analogy with a form of Cs₄Cd₃F₁₀.", "No moments survive from a start with parallel spins.", "The band gap is indirect, from the zone-boundary point k = (0.5, 0.5, 0) to Γ. The least direct gap lies at a point near k = (0.19, 0, 0.11). Here k is in the reciprocal axes of the conventional cell."]}, "run_times": {"relaxation_and_ground_state": ["The learned potential PET-MAD, first guess at the structure, which DFT may not use (17 atoms): 12 s on 4 vCPUs (AMD EPYC).", "r²SCAN single point, 3 runs (17 atoms): from 7 s (25 k-points) to 19 s (128 k-points) on 4 vCPUs (Intel Xeon), summing to 41 s.", "r²SCAN relaxation (17 atoms, 25 k-points, 4 steps): 16 s on 4 vCPUs (Intel Xeon).", "r²SCAN single point with band energies (17 atoms, 25 k-points, bands at 49 k-points): 8 s on 16 vCPUs (Intel Xeon).", "r²SCAN single point with band energies, 2 runs (17 atoms, 25 k-points): 14 s (bands at 15 k-points) and 29 s (bands at 33 k-points) on 4 vCPUs (Intel Xeon).", "r²SCAN+SOC single point with band energies, 2 runs (17 atoms, 25 k-points): 13 s (bands at 10 k-points) and 17 s (with a search for the band edges over many further k-points) on 16 vCPUs (Intel Xeon).", "Together these used 18 vCPU-minutes."]}}